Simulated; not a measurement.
{"material": "amorphous Si₅₆N₄₄ at 2.608 g/cm³", "nominal_atomic_percent": {"N": 44.0, "Si": 56.0}, "how_its_cells_were_made": "Learned potentials (NEPs) cooled 6 melts of about 100 atoms (starting temperature 3400 to 3900 K) at 6 to 25 K/ps, at the stated density. Of several coolings of each, the amorphous one of lowest energy was annealed by the learned potential PET-MAD. The amorphous ones were 5 from NEP89 and 1 from the NEP fitted to PBEsol. VASP, in r²SCAN+rVV10 without spin, then relaxed each glass's atoms at 0 K. Springs hindered gas molecules from forming while it was hot. The density is an input. So fast a quench leaves far more dangling bonds than a real film has, and the composition may really crystallise or unmix.", "cell": "Number 2 of 6. One cell's values scatter about the glass's.", "atoms_in_the_cell": {"N": 44, "Si": 56}, "structure": {"method": "A learned potential's quench, last relaxed in r²SCAN+rVV10 by our DFT code.", "cubic_cell_side_angstrom": 11.17, "positions_angstrom": {"N": [[9.06, 9.07, 5.78], [4.6, 7.46, 5.23], [0.43, 3.52, 2.91], [6.88, 10.63, 6.61], [9.6, 3.51, 7.05], [1.78, 1.14, 3.92], [8.35, 2.33, 0.29], [0.23, 10.4, 5.6], [4.86, 1.38, 0.29], [7.0, 4.97, 7.43], [5.46, 4.68, 5.17], [2.96, 1.43, 9.38], [0.43, 1.49, 8.21], [4.68, 1.98, 4.67], [3.19, 7.48, 9.58], [6.38, 6.31, 2.99], [8.53, 4.09, 9.48], [6.91, 8.91, 4.0], [10.09, 9.75, 8.37], [3.7, 5.7, 3.26], [4.75, 9.08, 7.79], [4.76, 4.24, 1.29], [4.3, 10.01, 10.28], [9.36, 6.18, 7.96], [4.64, 3.15, 7.23], [8.06, 7.78, 1.26], [6.79, 3.52, 3.04], [7.27, 2.2, 7.72], [6.87, 7.72, 6.81], [5.9, 3.26, 9.91], [5.94, 10.12, 1.4], [7.21, 5.09, 0.58], [5.31, 0.66, 8.64], [0.2, 2.08, 5.49], [9.32, 0.71, 6.68], [2.44, 4.58, 9.01], [7.74, 6.79, 9.67], [2.58, 1.04, 6.54], [7.43, 2.16, 5.01], [7.02, 9.86, 9.6], [4.55, 6.11, 7.6], [2.45, 3.69, 5.04], [5.53, 7.68, 0.04], [1.98, 10.05, 8.56]], "Si": [[4.29, 0.55, 10.03], [1.99, 0.66, 8.17], [1.33, 7.26, 7.04], [11.1, 9.65, 3.94], [5.7, 2.3, 8.39], [5.81, 9.39, 10.94], [4.66, 0.73, 3.46], [4.64, 3.11, 11.14], [7.45, 3.66, 10.69], [9.52, 1.34, 10.61], [6.01, 3.12, 4.54], [8.26, 1.3, 1.74], [0.51, 8.95, 8.69], [3.46, 9.13, 8.99], [9.97, 10.26, 6.66], [2.79, 7.53, 5.19], [5.1, 6.11, 4.19], [3.53, 2.48, 5.94], [3.0, 6.15, 8.42], [8.33, 2.79, 3.59], [7.69, 1.11, 6.42], [0.66, 4.67, 9.01], [5.93, 0.74, 1.51], [0.96, 4.93, 1.93], [9.68, 7.89, 4.54], [8.85, 10.07, 9.76], [11.07, 6.07, 5.2], [9.39, 8.85, 0.61], [2.03, 8.75, 1.04], [3.4, 5.35, 1.58], [9.16, 5.72, 9.65], [5.12, 7.63, 6.89], [1.26, 11.07, 0.71], [2.06, 8.97, 3.36], [10.44, 5.08, 7.15], [1.22, 0.65, 5.45], [1.18, 2.75, 4.24], [5.37, 4.73, 6.9], [5.82, 9.9, 3.14], [10.19, 10.74, 1.86], [10.47, 2.02, 6.91], [0.24, 2.45, 9.72], [11.07, 5.66, 10.96], [2.33, 5.38, 4.39], [10.21, 4.52, 3.48], [6.31, 4.79, 2.01], [6.02, 10.33, 8.14], [7.69, 7.56, 3.01], [7.37, 9.11, 5.8], [7.66, 6.55, 7.88], [7.07, 6.81, 0.08], [8.11, 3.69, 7.86], [0.25, 7.95, 10.93], [2.58, 3.06, 10.01], [2.48, 0.08, 2.77], [3.75, 7.34, 0.11]]}}, "density": {"method": "It's an input.", "g_per_cm3": 2.61}, "pressure": {"method": "The static pressure at that density, in r²SCAN+rVV10 by our DFT code.", "known_error": "It was within 1.5 GPa of VASP's in 19 films. It depends on the quench, and isn't a prediction of a deposited film's stress.", "gpa": -6.8}, "thermal_conductivity": {"method": "Calculated by the harmonic theory of Allen and Feldman, in r²SCAN+rVV10 without spin, by our plane-wave PAW DFT code. That relaxed the cell's atoms again at its volume, to 0.003 eV/Å, and found its force constants by perturbation theory, at 500 eV and the k-point (¼, ¼, ¼). They were interpolated to 4×4×4 wavevectors, with the long-ranged forces of the Born charges. A mode's diffusivity sums its couplings to the others by the heat flux, and we gave that sum's delta function a Gaussian's standard deviation of 1.5 meV, which is four spacings of the lower half of the modes. The modes have Bose–Einstein statistics, and the structure is frozen at every temperature. Anharmonicity, the long free paths of sound waves, any electrons' heat and a film's interfaces are left out.", "known_error": "It failed its check, and can read far too low. For 17 films of silicon nitride, silicon and carbon at room temperature, it gave a median 0.7 of the measured value, and 0.4 to 1.0 for eight in ten. It told them apart no better than one constant does. Hydrogenated silicon came out at a third of the measured value, and a bulk diamond-like carbon at under a tenth. Three carbon films read 0.8 to 1.5 at room temperature, and 0.4 to 0.9 at 100 K.", "cautions": ["Some of these results are doubtful; see the notes after them."], "at_300_k_w_per_m_k": 1.02, "along_x_y_and_z_at_300_k_w_per_m_k": [1.0, 1.06, 1.01], "by_temperature_w_per_m_k": {"100 K": 0.452, "150 K": 0.68, "200 K": 0.838, "250 K": 0.947, "300 K": 1.02, "400 K": 1.12, "500 K": 1.17, "600 K": 1.21}, "notes_on_the_results": {"cautions": ["In this cell, halving or doubling the Gaussian changes the value at 100 K by 15%."]}}, "dielectric_response": {"method": "Perturbation theory in r²SCAN+rVV10 by our DFT code, on a shifted 2×2×2 mesh, with the ions' part from the harmonic modes at Γ. One soft mode can dominate that part in a cell.", "known_error": "These weren't checked against measurements, and defect levels in a quenched cell's gap can inflate them. In 16 cells the electronic constant was a median 7% above that of a method in VASP, and the static one 11%.", "electronic_dielectric_constant": 9.17, "static_dielectric_constant": 13.6, "mean_born_charges_e": {"N": -2.88, "Si": 2.27}}, "run_times": ["r²SCAN+rVV10 relaxation, perturbation theory with a field and Allen–Feldman sums in our DFT code (100 atoms): 902 s on 16 vCPUs (AMD EPYC)."]}